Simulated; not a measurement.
{"formula": "TiNbGaN", "space_group": "P-6m2", "property": "orbital make-up of the electronic states", "method": {"name": "r²SCAN, with Löwdin's projections of the states", "program": "our DFT code", "known_error": "In our tests on 61 crystals, our DFT code and VASP agreed within 0.05 eV on a centre and 1 point on a share nine times in ten, but another choice of orbitals often changes a share by 10 to 60% of itself, and typically moves a centre by 0.1 eV, or by 0.3 for an early metal's d and 0.7 for a metal's p."}, "notes": ["Our DFT code projects the states on free atoms' orbitals, made orthogonal by Löwdin's method, and our own script averages over energy, so counts and shares are approximate.", "A shell's centre is the mean energy of the middle 80% of its filled states, over all its element's atoms, and its marks are the means around their 10% and 90% points. Its count includes its share of the bonds, so a formally empty shell has one too.", "What a shell has below the lowest energy that is counted, as in the 2s bands of N, O and F, is left out, so its count can be short.", "Energies are from the Fermi level, and states are counted down to −12 eV, or −17 for Ga 4s. A shell may have gaps between its marks, so its centre is a mean and needn't be a level. Weight in a distant band can pull a mark far out, and the centre too.", "Densities of states are of both spins, and are converged to about 5%, except beside narrow peaks and in dips. Those at the Fermi level are averaged over about 0.1 eV, so beside a steep edge they take in its tail.", "The rest of the states lies in shells that aren't named, such as most elements' outer s, or in no orbital, as between the atoms. Most metals' empty p shells aren't projected on, so their neighbours' counts and shares take in part of that weight."], "values": {"filled_shells": {"Ti 3d": {"electrons_per_atom": 2.7, "centre_eV": -2.87, "lower_mark_eV": -6.6, "upper_mark_eV": -0.3}, "Nb 4d": {"electrons_per_atom": 3.9, "centre_eV": -3.23, "lower_mark_eV": -6.8, "upper_mark_eV": -0.8}, "Ga 4s": {"electrons_per_atom": 1.1, "centre_eV": -6.63, "lower_mark_eV": -9.4, "upper_mark_eV": -3.5}, "Ga 4p": {"electrons_per_atom": 2.2, "centre_eV": -3.25, "lower_mark_eV": -7.6, "upper_mark_eV": -1.4}, "N 2p": {"electrons_per_atom": 4.0, "centre_eV": -6.18, "lower_mark_eV": -7.3, "upper_mark_eV": -4.7}}, "states_at_the_fermi_level_per_eV_per_atom": 0.57, "mean_states_per_eV_per_atom_in_ranges_from_the_fermi_level": {"−1.5 to 0 eV": 0.32, "−0.3 to 0 eV": 0.5, "0 to 0.3 eV": 0.52, "0 to 1.5 eV": 0.69}, "shares_at_the_fermi_level_percent": {"Ti 3d": 46, "Nb 4d": 39, "Ga 4p": 7, "N 2p": 4, "Ga 4s": 2, "the rest": 3}, "states_at_the_fermi_level_per_eV_per_atom_of_its_element": {"Ti 3d": 1.04, "Nb 4d": 0.89, "Ga 4s": 0.036, "Ga 4p": 0.15, "N 2p": 0.099}}, "structure": {"cell": {"a": 3.026, "c": 13.565}, "sites": [["Ti", "2g", 0, 0, 0.3415], ["Nb", "2h", "1/3", "2/3", 0.1631], ["Ga", "1a", 0, 0, 0], ["Ga", "1d", "1/3", "2/3", 0.5], ["N", "2i", "2/3", "1/3", 0.2611]], "relaxed_in": "r²SCAN", "starting_structure": "a calculated one from the Open Quantum Materials Database"}, "ground_state": {"method": "r²SCAN", "program": "our DFT code", "energy_above_hull_meV_per_atom": 110, "magnetic_order": "none"}, "notes_on_the_results": {"notes": ["Within 1.5 eV of the Fermi level the density of states, per eV and atom and averaged over about 0.1 eV, is highest (1.09) at the upper end of that range. Within 1.5 eV of the Fermi level it is lowest (0.18) at −0.95 eV."]}, "run_times": {"this_property": ["Our DFT code, r²SCAN single point with density of states (8 atoms, 507 k-points, 3,125-point k-mesh for the density of states): 50 s on 4 vCPUs (AMD EPYC)."]}}